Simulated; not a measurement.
{"material": "amorphous As₂₁Sb₁₆Se₅₀Te₁₃", "family": "infrared chalcogenide glasses", "design": {"base": "Se", "second": "Te", "second_percent": 13, "third": "Sb", "third_percent": 16, "fourth": "As", "fourth_percent": 21}, "nominal_atomic_percent": {"As": 21.0, "Sb": 16.0, "Se": 50.0, "Te": 13.0}, "method": "One cell of this glass. A learned potential (a NEP) made a melt of about 100 atoms at 1400 K. The DFT code then cooled it on r²SCAN+rVV10's own forces, from 1200 to 300 K at 14 K/ps under 0.3 GPa, at Γ, with large-core PAW datasets, a cutoff of 300 eV, a smearing of 0.15 eV, steps of 10 fs and a loose convergence of the electrons. It then relaxed the atoms and the volume at 0 K, with its usual datasets. One cell's values scatter about the glass's. The load was chosen to bring six trial glasses near their measured densities when a learned potential cooled them. So fast a quench leaves more disorder than a real glass has, and the composition may really crystallise or unmix. The DFT code calculated the cells in r²SCAN+rVV10 at Γ, without spin. A cell counts as relaxed if no force is over 0.15 eV/Å. A learned potential proposes how the ions follow a strain or a field, and directions in which it slides are pinned. That can leave one cell's modulus a fifth too high. The moduli are Voigt's averages, an upper bound. Neighbours are counted within 0.4 Å of the sum of their covalent radii but not across four-membered rings, and their means are over the atoms. The mean bond length averages each kind of bond's median. The formation energy is from the elements' crystals, in the same build and at the same cutoff but on their own k-meshes, with no correction. The electrons' responses are plain r²SCAN's. ε∞ and the Born charges are by perturbation theory, on a shifted 2×2×2 mesh. The spectrum is the DFT code's, of independent electrons on a 2×2×2 mesh, with the empty bands raised by HSE06's shift. Tauc's line is fitted where α is 100,000 to 400,000 per cm. The index is at 1550 nm, from that spectrum alone. The index leaves out the defects' absorption, below the Tauc gap or under 0.25 eV in r²SCAN. From that cut up to the foot of the range of Tauc's fit, or to 0.2 eV above the cut if that is higher, ε₂ is capped by a curve of Tauc's form, (1 − cut/E)², which is scaled to meet the spectrum there, so that ε₂ falls to zero with no step. That shape is a choice. The cut, and the share of ε₂ that the cap keeps, are the whole glass's. A nearly gapless cell's index can be a fifth from the others'. In plain r²SCAN this cell's gap is 1.05 eV at Γ, but 0.93 eV on the spectrum's mesh, so a gap at Γ overstates its band gap.", "check_against_measurements": "None of these values has been checked against measurements.", "atoms_in_the_cell": {"As": 22, "Sb": 16, "Se": 51, "Te": 13}, "density_g_per_cm3": 4.88, "youngs_modulus_gpa": null, "mean_coordination": 2.471, "mean_bond_length_angstrom": 2.563, "formation_energy_ev_per_atom": -0.073, "static_dielectric_constant": 17.483, "refractive_index": 3.123, "tauc_gap_ev": 1.319, "bulk_modulus_gpa": null, "shear_modulus_gpa": null, "electronic_dielectric_constant": 9.752, "hse06_gap_between_levels_at_gamma_ev": 1.464, "failures": [], "structure_relaxed_by_dft": {"cubic_cell_side_angstrom": 14.673, "positions_angstrom": {"As": [[1.191, 3.932, 7.15], [12.326, 9.293, 5.123], [11.01, 1.875, 4.815], [2.735, 2.684, 13.737], [11.336, 1.138, 1.385], [3.533, 5.604, 0.988], [14.594, 0.903, 5.93], [5.832, 8.699, 4.339], [8.447, 1.639, 7.735], [2.279, 8.3, 9.16], [7.597, 13.937, 5.305], [11.025, 10.828, 9.735], [9.964, 12.117, 3.108], [8.951, 3.606, 14.493], [4.066, 13.732, 0.719], [8.137, 8.397, 3.498], [5.624, 11.185, 4.146], [12.23, 7.136, 1.82], [4.354, 10.582, 9.553], [13.666, 13.653, 2.578], [13.569, 3.358, 13.229], [8.147, 13.191, 0.289]], "Sb": [[13.075, 13.836, 8.871], [5.447, 2.455, 9.781], [4.007, 13.8, 8.271], [4.164, 7.808, 12.702], [12.195, 2.786, 8.289], [13.029, 9.383, 12.65], [0.558, 9.175, 1.815], [2.136, 5.274, 10.715], [11.055, 6.371, 12.454], [6.205, 5.746, 6.389], [9.859, 5.645, 7.268], [1.99, 11.129, 13.074], [5.968, 13.745, 12.04], [12.15, 14.552, 12.245], [2.693, 13.421, 4.79], [0.983, 7.289, 5.689]], "Se": [[2.03, 2.034, 5.853], [11.003, 8.467, 13.985], [13.457, 1.542, 0.197], [13.013, 11.283, 8.46], [14.251, 7.106, 0.46], [2.521, 7.786, 3.583], [6.049, 1.49, 7.347], [12.168, 9.454, 2.697], [11.072, 4.718, 14.547], [8.858, 14.265, 3.258], [10.882, 3.112, 2.722], [6.016, 12.315, 9.104], [12.163, 6.883, 5.347], [12.464, 3.567, 5.783], [3.117, 8.147, 6.93], [3.103, 0.927, 1.991], [3.729, 11.217, 5.683], [2.418, 11.984, 9.352], [7.591, 4.926, 8.412], [9.182, 14.087, 7.108], [3.257, 4.246, 8.277], [4.157, 4.117, 12.363], [11.534, 5.124, 9.195], [0.664, 13.314, 6.396], [4.683, 10.376, 11.972], [8.348, 12.658, 12.622], [0.89, 2.379, 12.211], [8.503, 6.475, 12.19], [1.672, 7.422, 12.541], [9.695, 1.297, 14.292], [11.562, 8.475, 9.824], [14.669, 9.675, 5.536], [6.592, 11.35, 0.906], [13.596, 6.191, 3.604], [8.801, 2.66, 5.541], [10.756, 14.166, 10.03], [7.366, 0.966, 10.935], [4.213, 6.882, 10.13], [1.612, 4.193, 0.584], [12.104, 2.432, 11.541], [14.402, 13.875, 11.097], [11.554, 11.401, 12.002], [0.439, 6.845, 9.03], [2.52, 13.646, 13.543], [3.592, 0.714, 10.289], [5.778, 0.403, 14.315], [14.302, 1.081, 3.507], [0.034, 2.78, 8.936], [7.543, 11.559, 5.549], [4.935, 0.969, 3.428], [10.446, 12.298, 0.766]], "Te": [[3.863, 5.458, 3.581], [9.494, 8.359, 8.065], [5.485, 3.911, 0.45], [7.771, 9.561, 14.194], [7.285, 7.443, 1.196], [14.058, 11.186, 14.592], [1.259, 12.3, 2.613], [6.119, 3.307, 3.096], [8.24, 3.943, 11.94], [8.207, 5.856, 4.237], [3.145, 9.7, 0.552], [12.219, 12.63, 4.491], [6.64, 8.516, 6.883]]}}, "notes_on_the_results": {"why_null": "Values of youngs_modulus_gpa, bulk_modulus_gpa and shear_modulus_gpa that aren't known to be sound are left out."}, "run_times": ["melt and quench on a learned NEP in LAMMPS, and an anneal on PET-MAD-S 1.6, of which only 4 hot melts are used here, 6 runs (98 to 102 atoms): 651 to 2,296 s each on 4 vCPUs (AMD EPYC, Intel Xeon).", "r²SCAN+rVV10 dynamics in the DFT code, for one of a quench's four stages, 16 runs (98 to 102 atoms): 183 to 282 s each on one H100.", "r²SCAN+rVV10 relaxation, 4 runs (98 to 102 atoms): 214 to 283 s each on 8 vCPUs (AMD EPYC, Intel Xeon).", "r²SCAN optical spectrum and HSE06 levels in the DFT code, 4 runs (98 to 102 atoms): 244 to 441 s each on 16 vCPUs (Intel Xeon).", "r²SCAN+rVV10 elastic constants in the DFT code, with the ions' moves proposed by the learned potential PET-MAD-S 1.6, 4 runs (98 to 102 atoms): 253 to 553 s each on 16 vCPUs (AMD EPYC, Intel Xeon).", "r²SCAN response to a field in the DFT code, 4 runs (98 to 102 atoms): 23 to 27 s each on one H100.", "r²SCAN+rVV10 force constants in the DFT code, along moves proposed by the learned potential PET-MAD-S 1.6, 4 runs (98 to 102 atoms): 126 to 389 s each on 16 vCPUs (AMD EPYC, Intel Xeon)."]}